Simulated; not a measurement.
{"film": "amorphous InGaZnO₄", "guest": "Rh", "charge": "+2", "method": "Plane-wave PAW DFT in our DFT code, at Γ, in fixed periodic cells with one added atom of the guest. Many starts were proposed by a learned potential, and r²SCAN found every structure here, with a cutoff of 330 eV, coarse grids and a held total spin. Energies are single points at those structures, with a free spin and the program's search for lower electronic states, in r²SCAN, r²SCAN+rVV10 and PBEsol at 570 eV, and in HSE06 and DD-PBE0 at 510 eV. (The cutoffs are smooth, and the program's warnings quote their upper ends, 10% higher.) Another method may prefer another site, spin or path than r²SCAN's. DD-PBE0 is PBE0 with 1/ε∞ of exact exchange, here 0.25. A full shell with a wide gap was tested for a magnetic state only in r²SCAN. There is no spin–orbit coupling, and no thermal or zero-point term. A cell's highest filled and lowest empty Kohn–Sham levels are given where they lie at the guest, shifted for its images, which can put them outside the gap.", "cells": "The film is modelled by 6 periodic cells, with no surface, which were chosen from 8 for a low energy and a wide gap. First the learned potential PET-MAD-S 1.6 quenched them from the melt at a median rate of about 60 K/ps, with springs to keep hot anions from pairing. r²SCAN, in an earlier build of our DFT code, then aged each by keeping whichever of over 100 local disturbances lowered it, and r²SCAN+rVV10 relaxed it to zero stress. This record uses 3 of them.", "check_against_measurements": "This film and charge haven't been checked. In the method's main check, which it missed, singly charged ions' barriers in SiO₂ and As₂Se₃ were about a quarter too low. Six looser comparisons were from 56% too low to 31% too high, and four disputed or doubtful measurements were missed by factors of 2 to 9.", "known_errors": "Cells' barriers scatter by a median 21% of their mean. A missed chain leaves a barrier too high, and a missed site too low. Searched twice as hard from another seed, 11 barriers under 2.8 eV moved by a mean of 7% (37% at worst). Higher ones are usually too high: 11 moved by a mean of 12% (39% at worst), mostly downwards. The RPA, at r²SCAN's structures, differed from 113 full shells' barriers by a mean of 4%, and VASP's r²SCAN from 14 barriers by 1%. In cells four times as large, 9 barriers at charge +1 moved by a mean of 1.4%, and 3 other saddles weren't found again. Real films have rarer and deeper traps, and other defects, than a few small cells do.", "film_alone": {"atoms_in_a_cell": {"Ga": 15, "In": 15, "O": 60, "Zn": 15}, "density_g_per_cm3": 6.12, "r²SCAN_permittivity_at_Γ_as_a_median_of_three_cells": {"static": 12.6, "optical": 3.97}, "gap_at_Γ_eV": {"r²SCAN": 1.51, "r²SCAN+rVV10": 1.47, "PBEsol": 0.96, "HSE06": 2.66, "DD-PBE0": 3.38}}, "definitions": "A cell's barrier is the highest top on the lowest chain of hops found that takes the guest from its lowest site to a site at least 10 Å away, and counts from the lowest site. The search, in r²SCAN, pulled the guest from the low sites in many directions, ran elastic bands between some of them, converged the saddles that mattered, and relaxed to both sides of each. The other methods were run only at the first site and r²SCAN's one or two highest tops, so they can miss their own highest. It's that atom's own barrier, with no field and no other defect. The charge is the whole cell's, and the barrier has no correction for its images. The film's strain energy is that of its atoms as they stand, with the guest taken away, over the untouched film. Its lasting change compares the last site with the first, each emptied and relaxed. Two of the film's atoms count as bonded up to 0.33 Å over their covalent radii's sum, unless both are Si, Ge, B or P and they share two or more N, O or C neighbours. A bond is listed as broken or made only if their distance also changes by over 0.5 Å, and a metal's contacts with metals, Si or Ge aren't listed.", "methods_spread_percent_of_r²SCAN's": 4, "methods_agree_on_the_cells'_order": false, "rates": {"about": "log₁₀ of the rate a second of such a move, from each method's mean barrier, with an assumed prefactor of 10¹³ a second, no field, and the film and the charge unchanged. An error of 0.2 eV is 1.5 powers of ten at 400 °C.", "100 °C": {"r²SCAN": -26.4, "r²SCAN+rVV10": -26.8, "PBEsol": -28.1, "HSE06": -27.2, "DD-PBE0": -27.0, "r²SCAN's_slowest_and_fastest_cells": [-31.0, -24.0]}, "400 °C": {"r²SCAN": -8.9, "r²SCAN+rVV10": -9.1, "PBEsol": -9.8, "HSE06": -9.3, "DD-PBE0": -9.2, "r²SCAN's_slowest_and_fastest_cells": [-11.4, -7.5]}}, "by_cell": {"cell 1": {"search": "8 paths that a learned potential proposed, 205 pulls and 12 bands met 152 sites and 32 converged saddles, in 8,099 force calls, of which the last 3,914 gained little or nothing.", "r²SCAN": {"lowest_site": {"film's_bonds_changed": {"broken": {"Ga–O": 1, "Zn–O": 1}, "made": {"Ga–O": 1}}, "neighbours_Å": "O 2.01, O 2.08, O 2.12, O 2.12, O 2.34", "guest's_Bader_charge_e": 0.98, "cell's_moment_μB": 1.0, "guest's_Hirshfeld_moment_μB": 0.79, "highest_filled_level": {"over_the_film's_valence_edge_eV": 0.35, "share_on_the_guest": 0.69}, "film's_strain_energy_eV": 2.54}, "highest_top": {"distance_from_the_lowest_site_Å": 9.1, "film's_bonds_changed_since_then": {"broken": {"Ga–O": 1, "Zn–O": 3}, "made": {"Ga–O": 2, "Zn–O": 1}}, "neighbours_Å": "O 1.89, O 2.08, O 2.19, O 2.48, Zn 2.49, In 2.69", "guest's_Bader_charge_e": 0.87, "cell's_moment_μB": 1.0, "guest's_Hirshfeld_moment_μB": 0.73, "highest_filled_level": {"over_the_film's_valence_edge_eV": 0.21, "share_on_the_guest": 0.59}, "film's_strain_energy_eV": 3.13}, "hops": [{"top_eV": 1.52, "next_site_eV": 0.62, "neighbours_there_Å": "O 2.07, O 2.11, O 2.12, O 2.14, O 2.50, O 2.65, In 2.75", "guest_moves_Å": 2.6, "film's_largest_move_Å": 1.1, "lesser_sites_passed": 3}, {"top_eV": 2.0, "next_site_eV": 0.84, "guest_moves_Å": 3.2, "film's_largest_move_Å": 1.0, "lesser_sites_passed": 2}, {"top_eV": 2.08, "neighbours_at_the_top_Å": "O 1.96, O 2.22, O 2.31, O 2.43, O 2.48, O 2.55, Zn 2.66, In 2.78", "next_site_eV": 0.77, "guest_moves_Å": 1.3, "film's_largest_move_Å": 0.8, "lesser_sites_passed": 3}, {"top_eV": 1.66, "neighbours_at_the_top_Å": "O 1.94, O 2.04, O 2.09, O 2.14, In 2.61", "next_site_eV": 0.51, "neighbours_there_Å": "O 2.01, O 2.10, O 2.16, O 2.48, O 2.54", "guest_moves_Å": 1.8, "film's_largest_move_Å": 1.8, "lesser_sites_passed": 2}, {"top_eV": 2.34, "next_site_eV": 1.15, "guest_moves_Å": 4.3, "film's_largest_move_Å": 1.8, "lesser_sites_passed": 4}, {"top_eV": 2.77, "neighbours_at_the_top_Å": "O 1.89, O 2.08, O 2.19, O 2.48, Zn 2.49, In 2.69", "next_site_eV": 1.36, "guest_moves_Å": 3.1, "film's_largest_move_Å": 2.1, "lesser_sites_passed": 6}], "film's_bonds_changed_at_the_end": {"broken": {"Ga–O": 3, "Zn–O": 2}, "made": {"Ga–O": 4, "Zn–O": 1}}, "lasting_change_in_the_film_eV": -0.06}}}, "doubts": ["Some of these results are doubtful; see the notes after them."], "notes_on_the_results": {"doubts": ["At the lowest site in cell 2, in r²SCAN, r²SCAN+rVV10, PBEsol, HSE06 and DD-PBE0, an electron lies in the film, away from the guest.", "At the lowest site in cell 2, the program questions the state or energy in HSE06 and DD-PBE0 (gap_may_close).", "At the highest top in cell 2, in PBEsol, an electron lies in the film, away from the guest.", "At the highest top in cell 2, the program questions the state or energy in HSE06 and DD-PBE0 (changed_orbitals).", "At the lowest site in cell 3, in r²SCAN, r²SCAN+rVV10, PBEsol, HSE06 and DD-PBE0, an electron lies in the film, away from the guest.", "At the lowest site in cell 3, the program questions the state or energy in HSE06 and DD-PBE0 (gap_may_close)."]}, "run_times": ["further relaxations at one charge, in r²SCAN at the searches' cutoff, in our DFT code, 3 runs (106 atoms): 1,795 to 3,028 s each on 16 vCPUs (Intel Xeon 6975P-C, Intel Xeon Platinum 8488C).", "a stretch of the search for hops, in r²SCAN at the searches' cutoff, in our DFT code, 10 runs (106 atoms): 774 to 2,882 s each on one H100.", "searches for saddles and their ends with a learned potential, and not DFT, 8 runs (106 atoms): 279 to 751 s each on one shared H100.", "saddles from proposed paths, in r²SCAN at the searches' cutoff, in our DFT code, 4 runs (106 atoms): 327 to 761 s each on one H100.", "bands that could complete a lower chain, in r²SCAN at the searches' cutoff, in our DFT code, 2 runs (106 atoms): 127 to 137 s each on one H100.", "single points in r²SCAN, with the search for lower states, in our DFT code, 13 runs (105 to 106 atoms): 115 to 2,408 s each on 8 vCPUs (AMD EPYC, AMD EPYC 9755, Intel Xeon, Intel Xeon 6975P-C).", "single points in r²SCAN, then r²SCAN+rVV10, then PBEsol, with the search for lower states, in our DFT code, 8 runs (106 atoms): 266 to 1,067 s each on 8 vCPUs (AMD EPYC, AMD EPYC 9755, Intel Xeon).", "single points in HSE06, then DD-PBE0, with the search for lower states, in our DFT code, 8 runs (106 atoms): 35 to 50 s each on one H100.", "relaxations of the film with the guest taken out, in r²SCAN at the searches' cutoff, in our DFT code, 4 runs (105 atoms): 217 to 505 s each on 4 vCPUs (AMD EPYC, AMD EPYC 9755)."]}